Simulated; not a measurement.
{"formula": "TlRaVS4", "space_group": "P2_1/m", "property": "relaxed structure and formation energy", "method": {"name": "r²SCAN+rVV10", "program": "our DFT code", "known_error": "On compounds with a large volume per atom in our tests, it missed measured formation enthalpies by 0.06 eV per atom and volumes by 1.7% on average."}, "notes": ["DFT took every step of the relaxation. No distortion of lower symmetry was looked for, except any that an order of spins or orbitals brings, so the crystal may be unstable against one.", "The values with spin–orbit coupling rest on a further run, with no atom moved. All the others leave it out. In our tests on six compounds, our DFT code and VASP differed by 0.01 eV per atom on average in the coupling's effect on the formation energy.", "The hull is built from a list of measured and predicted phases of these elements, in the same method. Most of those were relaxed by a learned potential and then loosely by DFT, which in a few left the potential's cell as it was.", "In our tests the cohesive energies of 22 transition metals missed by 0.4 eV per atom on average, and a compound carries its elements' errors in proportion.", "Without spin–orbit coupling, which lowers free atoms of Tl, Pb, Bi and Po, the cohesive energy is too high.", "A label such as S1 counts that element's sites, in the structure's order.", "Our list of phases has no other structure of this formula, so none was compared.", "Nearly all the compounds of Ra from which the hull is built are copies of like elements' compounds, so a missing competing phase is likelier than usual.", "Radium has no stable isotope, so this crystal is radioactive.", "The gap in r²SCAN+rVV10 is typically 20 to 30% too narrow, by our tests."], "structure": {"cell": {"a": 6.824, "b": 6.762, "c": 9.002, "beta": 107.73}, "sites": [["Tl", "2e", 0.203, 0.25, 0.4292], ["Ra", "2e", 0.2767, 0.25, 0.9676], ["V", "2e", 0.6794, 0.25, 0.7754], ["S", "2e", 0.8258, 0.25, 0.027], ["S", "2e", 0.8983, 0.25, 0.6505], ["S", "4f", 0.518, 0.0015, 0.2855]], "relaxed_in": "r²SCAN+rVV10", "before_relaxation": {"source": "a guess, made by putting other elements into another crystal's structure, with its cell estimated from like compounds, by learned potentials and a fit to DFT's volumes", "space_group": "P2_1/m", "cell": {"a": 7.065, "b": 6.755, "c": 8.977, "beta": 105.87}, "sites": [["Tl", "2e", 0.2353, 0.25, 0.4439], ["Ra", "2e", 0.2665, 0.25, 0.9545], ["V", "2e", 0.6991, 0.25, 0.7915], ["S", "2e", 0.8494, 0.25, 0.0381], ["S", "2e", 0.9042, 0.25, 0.653], ["S", "4f", 0.4936, 0.0044, 0.2606]]}}, "values": {"formation_energy_eV_per_atom": -1.306, "energy_above_hull_meV_per_atom": 17, "cohesive_energy_eV_per_atom": 4.34, "band_gap_eV": 1.82, "gap_is_direct": false, "least_direct_gap_eV": 1.94, "density_g_per_cm3": 5.12, "volume_Å3_per_atom": 28.26, "magnetic_order": "none", "formation_energy_with_spin_orbit_eV_per_atom": -1.281, "band_gap_with_spin_orbit_eV": 1.81, "least_direct_gap_with_spin_orbit_eV": 1.93, "dimensions_of_bonding": 3, "is_polar": false, "nearest_neighbours_Å": {"V–S": 2.13, "Tl–S": 3.18, "Ra–S": 3.21}, "neighbours": {"Tl": "8 S at 3.18 to 3.75 Å and 1 V at 3.76 Å", "Ra": "9 S at 3.21 to 3.62 Å", "V": "4 S (3 at 2.13 and 1 at 2.18 Å) [VS₄ tetrahedron, angles 106 to 112°]", "S1": "1 V at 2.18 Å, 4 Ra (1 at 3.28, 2 at 3.46 and 1 at 3.62 Å) and 1 Tl at 3.75 Å", "S2": "1 V at 2.13 Å, 1 Ra at 3.21 Å and 3 Tl (1 at 3.29 and 2 at 3.48 Å)", "S3": "1 V at 2.13 Å, 2 Tl at 3.18 and 3.29 Å and 2 Ra at 3.29 and 3.46 Å"}, "shortest_distances_of_other_pairs_Å": {"Ra–V": 3.67}, "lowest_mixture_of_other_formulas": [{"formula": "Ra3V2S8", "space_group": "R-3m", "share_of_atoms": 0.619, "formation_energy_eV_per_atom": -1.692, "structure_is_by_analogy": true}, {"formula": "Tl3VS4", "space_group": "I-43m", "share_of_atoms": 0.381, "formation_energy_eV_per_atom": -0.722, "structure_is_from": "the Materials Project"}], "energy_above_that_mixture_meV_per_atom": 17}, "notes_on_the_results": {"notes": ["Through its 8 S, Tl shares faces with 2 Ra, edges with 4 Tl, 2 Ra and 3 V, and corners with 2 Tl, 5 Ra and 2 V. Through its 9 S, Ra shares faces with 2 Tl, 2 Ra and 1 V, edges with 2 Tl, 2 Ra and 3 V, and corners with 5 Tl and 4 Ra. Through its 4 S, V shares a face with 1 Ra, edges with 3 Tl and 3 Ra, and corners with 2 Tl.", "The formation energy is relative to hcp Tl, bcc Ra, bcc V and orthorhombic S₈.", "No moments survive from a start with parallel spins.", "The band gap is indirect, from the zone-boundary point k = (0.5, 0, 0) to Γ. The least direct gap lies at a point near k = (0.18, 0, 0.1). Here k is in the reciprocal axes of the conventional cell."]}, "run_times": {"relaxation_and_ground_state": ["Our DFT code, r²SCAN+rVV10 single point, 2 runs (14 atoms): 43 s (3×3×3 k-mesh) and 2.2 min (24 k-points, spin-polarised) on 4 vCPUs (Intel Xeon).", "Our DFT code, r²SCAN+rVV10 relaxation, 2 runs (14 atoms): 37 s (96 k-points, 2 steps) and 2.1 min (24 k-points, 14 steps) on 16 vCPUs (Intel Xeon).", "Our DFT code, r²SCAN+rVV10 single point with band energies, 3 runs (14 atoms, 24 k-points): from 14 s (bands at 85 k-points) to 28 s (bands at 20 k-points) on 16 vCPUs, summing to 64 s.", "Our DFT code, r²SCAN+rVV10 single point with band energies (14 atoms, 24 k-points, bands at 10 k-points): 52 s on 4 vCPUs (Intel Xeon).", "Our DFT code, r²SCAN+rVV10+SOC single point with band energies (14 atoms, 3×3×3 k-mesh, bands at 15 k-points): 2.0 min on 16 vCPUs (Intel Xeon).", "Together these used 1.8 vCPU-hours."]}}